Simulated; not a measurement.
{"formula": "Tl3As2F9", "space_group": "P-3m1", "property": "band gap", "method": {"name": "HSE06, without phonons or spin–orbit coupling, but for the values that name the coupling", "program": "dft", "known_error": "In our tests on ten halides of Tl or Pb, HSE06 without spin–orbit coupling missed the measured gap by 0.3 eV on average, either way."}, "notes": ["HSE06's band edges were sought on its k-mesh, at points where the ground state's bands lie at or near their edges, and where its own levels pointed to a narrower gap. So a place that symmetry doesn't fix is usually taken from those bands, and is only rough.", "The change that spin–orbit coupling makes to the gap is from HSE06 made self-consistent with it.", "In our tests on five halides of Tl or Pb, HSE06's gap with the coupling was 0.4 to 1.0 eV narrower than the measured one.", "Coordinates of k are in the reciprocal axes of the conventional cell."], "values": {"band_gap_eV": 3.6, "gap_type": "indirect", "valence_top_at": "Γ", "conduction_bottom_at": "L", "least_direct_gap_eV": 4.36, "least_direct_gap_at": "near k = (0.26, 0, 0.26)", "band_gap_with_spin_orbit_eV": 3.29, "least_direct_gap_with_spin_orbit_eV": 3.76}, "structure": {"cell": {"a": 6.472, "c": 7.345}, "sites": [["Tl", "1a", 0, 0, 0], ["Tl", "2d", "1/3", "2/3", 0.3034], ["As", "2d", "1/3", "2/3", 0.8153], ["F", "3e", 0.5, 0, 0], ["F", "6i", 0.1992, 0.8008, 0.6714]], "relaxed_in": "r²SCAN", "starting_structure": "a calculated one from the Alexandria database"}, "ground_state": {"method": "r²SCAN", "program": "dft", "energy_above_hull_meV_per_atom": 78, "band_gap_eV": 2.8, "band_gap_with_spin_orbit_eV": 2.45, "magnetic_order": "none"}, "run_times": {"this_property": ["HSE06 single point with band energies, 2 runs (14 atoms): 7 s (18 k-points, bands at 2 k-points) and 20 s (36 k-points, bands at 6 k-points) on 16 vCPUs.", "HSE06+SOC single point with band energies (14 atoms, 18 k-points, bands at 2 k-points): 44 s on 16 vCPUs (AMD EPYC).", "Together these used 19 vCPU-minutes."]}}